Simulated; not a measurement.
{"formula": "Bi4Se3", "space_group": "R-3m", "property": "surface energy and work function", "of": {"face": "(0 0 0 1)", "terminations": ["Bi, with Bi at 1.72 Å beneath it as cut", "Se, with Bi at 1.50 Å beneath it as cut"]}, "method": {"name": "r²SCAN+rVV10 on a slab", "program": "dft", "known_error": "In our r²SCAN tests, work functions were 0.2 eV too low on average and up to 0.7 (37 faces of 16 crystals), and five elements' mean surface energies within 21% of measurement; compounds' are untested."}, "notes": ["The surface stress is rough: in our test on one face of a metal, it went from 0.8 to 1.9 N/m with the mesh and the thickness.", "Layers, chains or molecules can stay where the learned potential left them, with forces under the limit, so the outer atoms' moves are unsure.", "The cut breaks only long contacts, 19.0 Bi–Se (3.57 Å) per nm², for the two new faces together.", "The slab's two sides differ, so its energy and stress are their means, and any pair of numbers is in the order of the terminations.", "The slab is bare and stoichiometric. A learned potential (PET-OMat) chose its cut and starting positions, from which r²SCAN+rVV10 relaxed it, with its middle held. A reconstruction may have been missed, and no other thickness was tried.", "The values leave out spin–orbit coupling."], "caution": "The crystal's structure or ground state is in some doubt; see the notes after the results.", "values": {"mean_surface_energy_J_per_m2": 0.21, "work_function_eV": [4.42, 5.03], "mean_tensile_surface_stress_averaged_over_directions_N_per_m": 0.7, "outer_atoms_move_out_from_slab_middle_A": [{"Bi": 0.03}, {"Se": 0.01}]}, "structure": {"cell": {"a": 4.269, "c": 40.78}, "sites": [["Bi", "6c", 0, 0, 0.1456], ["Bi", "6c", 0, 0, 0.2879], ["Se", "3a", 0, 0, 0], ["Se", "6c", 0, 0, 0.4156]], "relaxed_in": "r²SCAN+rVV10", "starting_structure": "a measured one from the Crystallography Open Database", "slab": {"atoms": 7, "thickness_A": 13.6, "surface_cell": {"a": 4.27, "b": 4.27, "gamma": 120.0}}}, "ground_state": {"method": "r²SCAN+rVV10", "program": "dft", "energy_above_hull_meV_per_atom": 5, "magnetic_order": "none"}, "notes_on_the_results": {"notes": ["The remaining notes are on the crystal's structure and ground state.", "The ground state's bands, in r²SCAN+rVV10, touch or overlap only slightly, and that functional can close a real gap."]}, "run_times": {"this_property": ["The learned potential PET-OMat, first guess at the structure, which DFT may not use (7 atoms): 11 s on 4 vCPUs (AMD EPYC).", "The learned potential PET-OMat, screening and relaxations of candidate slabs (at most 112 atoms, 15 faces): 2.9 min on 16 vCPUs (AMD EPYC).", "r²SCAN+rVV10 relaxation in a fixed cell (7 atoms, 81 k-points, cell with vacuum, 6 steps): 44 s on 16 vCPUs (AMD EPYC).", "r²SCAN+rVV10 single point (7 atoms, 169 k-points, cell with vacuum): 53 s on 4 vCPUs (AMD EPYC).", "r²SCAN+rVV10 single point (7 atoms, 845 k-points): 10 s on 16 vCPUs (AMD EPYC).", "Together these used 65 vCPU-minutes."]}}